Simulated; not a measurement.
{"formula": "Tl3Pr2TmTe6", "space_group": "C2/m", "property": "refractive index and optical absorption", "method": {"name": "r²SCAN+rVV10 by independent particles, moved to HSE06's gap, without excitons, local fields, phonons or spin–orbit coupling", "program": "our DFT code", "known_error": "We have no test with 4f electrons held in the core, and in our tests on 54 other crystals with direct gaps over 1.2 eV, it missed the refractive index measured below the gap by 3% on average."}, "notes": ["The onsets share the error of HSE06's gap. In our tests on six semiconductors with 4f electrons in the core, HSE06's gap was narrower than the measured one, mostly an edge of absorption, by 0.35 eV on average and by up to 0.6.", "Coordinates of k are in the reciprocal axes of the conventional cell.", "The remaining notes are on the crystal's structure and ground state.", "Pr and Tm are calculated as trivalent, with their 4f electrons held in the core, so those moments and levels are left out. Their PAW files are pslibrary's, regenerated with an added f projector that was set by agreement with VASP.", "Tm's empty 4f level may really lie below the conduction band, and narrow the gap.", "Without spin–orbit coupling, a narrow gap in r²SCAN+rVV10 of a compound of Sb, Te, Hg or Tl can be too wide as well as too narrow.", "With spin–orbit coupling a gap in r²SCAN+rVV10 is usually too narrow, so it needn't be nearer the real one than the gap without.", "The ground state's values with spin–orbit coupling are our DFT code's without it, plus the changes that VASP finds in r²SCAN, since our DFT code can't add it with our PAW files that hold 4f electrons in the core."], "caution": "Some of these results are doubtful; see the notes after them.", "structure": {"cell": {"a": 7.789, "b": 13.484, "c": 8.479, "beta": 107.82}, "sites": [["Tl", "2a", 0, 0, 0], ["Tl", "4g", 0, 0.3291, 0], ["Pr", "4h", 0, 0.166, 0.5], ["Tm", "2d", 0, 0.5, 0.5], ["Te", "4i", 0.2541, 0, 0.7234], ["Te", "8j", 0.2332, 0.3397, 0.7193]], "relaxed_in": "r²SCAN+rVV10", "starting_structure": "a calculated one from the Alexandria database"}, "values": {"refractive_index_at_long_wavelengths": 3.02, "electronic_permittivity": 9.1, "refractive_index_at_589_nm": 3.6, "refractive_index_at_589_nm_by_polarisation": {"along b": 3.6, "at 28° from c": 3.6, "at 46° from a": 3.62}, "birefringence_at_long_wavelengths": 0.024, "birefringence_at_589_nm": 0.023, "abbe_number": null, "onset_of_direct_absorption_at_1_per_μm_eV": 2.16, "onset_above_band_gap_eV": 1.22, "onset_of_direct_absorption_at_10_per_μm_eV": 2.66, "direct_absorption_at_589_nm_per_μm": 0.3, "efficiency_of_an_ideal_solar_cell_0.5_μm_thick_by_direct_absorption_percent": 6.8}, "ground_state": {"method": "r²SCAN+rVV10", "program": "our DFT code", "energy_above_hull_meV_per_atom": 5, "magnetic_order_without_4f_moments": "none"}, "notes_on_the_results": {"notes": ["Every transition is moved up by 0.23 eV, which makes the least direct gap 1.62 eV, as in HSE06. The band gap in HSE06 is 0.94 eV, and without phonons nothing is absorbed between the two.", "The transition across r²SCAN+rVV10's least direct gap, at the zone-boundary point k = (0, 0, 0.5), is forbidden or nearly so: its Kane energy 2|p|²/m is under 0.01 eV. The first transition at that point whose mean Kane energy is 1 eV or more lies 0.98 eV higher.", "Direct absorption that is under 1 per μm, but can still matter in a thick piece, begins at the least direct gap of 1.62 eV.", "The polarisations' onsets lie close together: their spread, from where one reaches 1 per μm to where all do, is 0.04 eV.", "Up to 9 eV, the mean ε₂, smoothed by 0.1 eV, has peaks of 11 at 3.0 eV and 19 at 4.3 eV.", "Light of 589 nm lies above the direct gap, so the index there is the real part of a complex one, which we haven't tested and which can change fast with the wavelength. The mean index rises by 0.6432 from 656 to 486 nm, for an Abbe number of 4.1, which doesn't count, since the crystal absorbs at or near those wavelengths.", "Sunlight (AM1.5G) offers 51.5 mA/cm² above the band gap of 0.94 eV, of which a film 500 nm thick on a mirror, with no reflection at its front, absorbs 12.0 by direct transitions. With only the radiative loss of a perfect absorber with that gap, a film's efficiency would be 6.8%. With so indirect a gap a real film also absorbs with a phonon's help, as silicon does, and could be far more efficient.", "If p, d or f levels of Tl and Te form a band edge, spin–orbit coupling mixes them, which can brighten a weak or forbidden transition, though not one that parity forbids. The 4f electrons of Pr and Tm are held in the core, so every transition from or to them is missing, and the real crystal can absorb light below these onsets.", "Spin–orbit coupling, which is left out, narrows the least direct gap by an estimated 0.19 eV, and may move the onsets by as much. The absorption at 589 nm could then be much stronger.", "The remaining notes are on the crystal's structure and ground state.", "The ground state's band edges weren't searched for again with spin–orbit coupling, so its gap with that may be too wide."]}, "run_times": {"this_property": ["Our DFT code, HSE06 single point with band energies (12 atoms, 36 k-points, bands at 6 k-points): 3.0 min on 32 vCPUs (Intel Xeon).", "Our DFT code, r²SCAN+rVV10 single point with independent-particle optics (12 atoms, 100 k-points, 172 bands, k·p interpolation between the k-points): 1.7 min on 16 vCPUs (Intel Xeon).", "Our DFT code, r²SCAN+rVV10 single point with independent-particle optics (12 atoms, 100 k-points, 1 k-point for the optics, 36 empty bands): 32 s on 16 vCPUs (Intel Xeon).", "Together these used 2.2 vCPU-hours."]}}